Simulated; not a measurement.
{"material": "LaIr₂ on GaN(0001)", "family": "contacts to nitride semiconductors", "design": {"semiconductor": "GaN", "face": "(0001)", "contact": "LaIr2"}, "name": "LaIr₂ on GaN(0001)", "semiconductor": "GaN", "semiconductor_face": "(0001)", "contact": "LaIr2", "contact_structure": "relaxed from COD 2310884", "contact_space_group": "Fd-3m", "spin": "none, so any magnetic order is left out", "terminating_element": null, "segregated_element": null, "method": "Periodic cells of alternating semiconductor and contact, each with two interfaces and its own orientation of the contact, which takes the strain. The learned potential PET-MAD chose each cell's endings and arrangement. Our DFT code then relaxed all but the semiconductor's middle in r²SCAN (PAW, 480 eV). A barrier joins r²SCAN's Fermi level to the bulk's HSE06 band edges through the electrostatic potential in that middle, with spin–orbit coupling in the valence edge. It is the named face's, and the interface energy is the mean of that face's and the opposite one's. The interface energy is against the bulk semiconductor and the strained contact, whose strain energy is the learned potential's, at the chemical potentials given, which are in the middle of any range that is left free, and against the pure element for any added atoms. That with no reservoir has each cell at the potentials that favour it least, of those that the two crystals allow. A relaxation has settled once its forces are under 0.12 eV/Å and the next step promises under 0.03 eV, or once they are under 0.35 eV/Å and two steps have gained under 0.03 eV.", "check_against_measurements": {"summary": "This method failed its comparison with measurements on such contacts. Against published electron barriers of 13 contacts on GaN and AlN, it was 1.16 eV off (root mean square), though studies of n-type and p-type layers differ by more than that among themselves. Within one study, the difference between two contacts was 1.00 eV off, which is worse than the 0.42 eV of predicting none. AlGaN₂, BN, most compounds and interface energies are unchecked. That comparison came before the search was made to favour stoichiometric faces, and a rerun of most of its cases was still worse than predicting none. The calculated gaps of GaN and AlN are 3.15 and 5.61 eV, against a measured 3.43 (Liu et al., MRS Proceedings) and 6.02 (Physical Review B 82, 075208, 2010). So these values are this method's, and aren't known to be a real contact's.", "properties": {}}, "notes": ["on this polar face the barrier is rough, as the potential's slope in the semiconductor's middle is followed in a straight line to the face", "every interface is clean and at 0 K; the search lets the outer 3 to 4 Å of each crystal mix, which for a reactive metal can take up most or all of the contact, as that may be only 11 Å thick", "the search is short and can miss the lowest arrangement, and the barriers have no image lowering or band bending", "the k-mesh is shifted to leave out the zone's centre, so states at a band's very edge aren't sampled; a negative barrier means that the Fermi level lies in the band, and its size is rough", "VASP supplied the band edges' small steps from the k-mesh to the true extrema, and the spin–orbit shift", "in choosing the cells, any more or less N than a stoichiometric face has was priced at whichever end of the semiconductor's range of chemical potentials favours it least", "the search could add or remove outer atoms, so the element that meets the contact needn't be the one that usually ends this face"], "caution": "Some of these results are doubtful; see the notes after them.", "electron_barrier_eV": 0.34, "hole_barrier_eV": 2.81, "hse06_band_gap_eV": 3.15, "interface_energy_J_per_m2": 1.83, "interface_energy_with_no_reservoir_J_per_m2": 2.72, "values_are": "means over the cells", "cells_without_a_result": 0, "barrier_standard_error_eV": 0.27, "barrier_standard_error_is": "from the 0.27 eV by which such a contact's cells usually scatter", "chemical_potentials_against_the_elements_eV": {"Ga": -0.65, "N": -0.65, "La": -1.18, "Ir": -0.59}, "cells": [{"contact_face": "(111)", "contact_strains_percent": [1.4, 1.4], "area_angstrom2": 26.4, "formula": "Ga26Ir13La9N26", "electron_barrier_eV": 0.34, "hole_barrier_eV": 2.81, "interface_energy_J_per_m2": 1.83, "rough_electron_barrier_at_the_opposite_face_eV": 1.58, "k_mesh": [6, 6, 1], "largest_force_eV_per_angstrom": 0.091, "relaxation_settled": true, "thickest_mixed_layer_angstrom": 1.8, "contact_atoms": 22, "contact_atoms_over_3.6_angstrom_from_the_semiconductors": 15, "structure_from_the_learned_potential": {"lattice_angstrom": [[0.0, 5.523, 0.0], [-4.783, -2.761, 0.0], [-2.21, 0.948, 39.494]], "species": ["Ir", "Ir", "Ir", "La", "Ir", "La", "N", "N", "N", "Ga", "Ga", "Ga", "N", "N", "N", "Ga", "Ga", "Ga", "N", "N", "N", "Ga", "Ga", "Ga", "N", "N", "N", "Ga", "Ga", "Ga", "N", "N", "N", "Ga", "Ga", "Ga", "N", "N", "N", "Ga", "Ga", "Ga", "N", "N", "N", "Ga", "Ga", "Ga", "Ga", "N", "N", "N", "Ga", "Ga", "La", "N", "Ga", "Ga", "N", "La", "Ir", "La", "Ir", "Ir", "Ir", "La", "Ir", "La", "Ir", "Ir", "Ir", "La", "Ir", "La"], "cartesian_positions_angstrom": [[-3.151, 2.746, -15.15], [-0.795, 4.104, -15.153], [-0.804, 1.389, -15.144], [-3.178, -0.014, -13.357], [-1.588, 2.753, -12.912], [-4.773, 2.746, -12.742], [-1.59, 2.761, -10.81], [-3.185, 0.0, -10.8], [-4.778, -2.761, -10.47], [-4.762, -0.876, -10.044], [-1.637, -0.928, -10.045], [-3.153, 1.805, -10.043], [-0.001, 1.872, -8.096], [-1.617, -0.938, -8.096], [-3.158, 1.83, -8.095], [-4.781, -2.76, -7.51], [-3.186, 0.001, -7.441], [-1.592, 2.762, -7.435], [-3.187, -0.0, -5.496], [0.001, 0.0, -5.534], [-1.593, 2.762, -5.493], [0.002, 1.834, -4.871], [-1.587, -0.916, -4.871], [-3.193, 1.844, -4.871], [0.0, 1.841, -2.917], [-1.594, -0.92, -2.917], [-3.188, 1.841, -2.917], [-3.188, 0.0, -2.277], [0.0, 0.0, -2.277], [-1.594, 2.761, -2.277], [-3.188, 0.0, -0.32], [0.0, 0.0, -0.32], [-1.594, 2.761, -0.32], [0.0, 1.841, 0.32], [-1.594, -0.92, 0.32], [-3.188, 1.841, 0.32], [0.0, 1.841, 2.277], [-1.594, -0.92, 2.277], [-3.188, 1.841, 2.277], [-3.188, 0.0, 2.917], [0.0, 0.0, 2.917], [-1.594, 2.761, 2.917], [-3.19, -0.065, 4.846], [-0.022, 0.026, 4.902], [-1.579, 2.791, 4.9], [-0.019, 1.85, 5.577], [-1.581, -0.909, 5.588], [-3.188, 1.854, 5.427], [-3.228, 0.759, 7.455], [-4.756, -0.687, 7.614], [-1.631, -0.709, 7.657], [-3.209, 2.129, 9.023], [-1.447, 2.986, 8.529], [-0.187, 0.278, 8.616], [-3.129, -0.416, 9.996], [-0.997, 3.158, 10.477], [-0.627, 1.0, 11.142], [-2.862, 2.481, 11.157], [-2.447, 0.718, 11.816], [-0.492, 3.747, 12.817], [-3.87, -1.884, 13.172], [-2.14, 0.942, 14.157], [-2.18, 3.699, 15.488], [-4.55, -0.444, 15.509], [-4.533, 2.338, 15.604], [-2.181, 0.952, 17.326], [-0.598, 3.707, 17.712], [-3.781, -1.813, 18.304], [-3.801, 0.929, 19.957], [-1.389, 2.322, 19.959], [-1.396, -0.46, 19.958], [-3.798, -1.829, 21.649], [-2.204, 0.931, 22.146], [-0.61, 3.695, 22.71]]}, "structure_relaxed_in_r2scan": {"lattice_angstrom": [[0.0, 5.523, 0.0], [-4.783, -2.761, 0.0], [-2.217, 0.899, 39.459]], "species": ["Ir", "Ir", "Ir", "La", "Ir", "La", "N", "N", "N", "Ga", "Ga", "Ga", "N", "N", "N", "Ga", "Ga", "Ga", "N", "N", "N", "Ga", "Ga", "Ga", "N", "N", "N", "Ga", "Ga", "Ga", "N", "N", "N", "Ga", "Ga", "Ga", "N", "N", "N", "Ga", "Ga", "Ga", "N", "N", "N", "Ga", "Ga", "Ga", "Ga", "N", "N", "N", "Ga", "Ga", "La", "N", "Ga", "Ga", "N", "La", "Ir", "La", "Ir", "Ir", "Ir", "La", "Ir", "La", "Ir", "Ir", "Ir", "La", "Ir", "La"], "cartesian_positions_angstrom": [[-3.157, 2.751, -15.175], [-0.808, 4.108, -15.167], [-0.809, 1.395, -15.176], [-3.185, -0.007, -13.419], [-1.592, 2.75, -12.901], [-4.781, 2.751, -12.742], [-1.592, 2.758, -10.782], [-3.187, -0.004, -10.816], [-4.781, -2.765, -10.468], [-4.765, -0.871, -10.052], [-1.647, -0.937, -10.051], [-3.148, 1.797, -10.051], [0.001, 1.867, -8.087], [-1.618, -0.937, -8.087], [-3.163, 1.824, -8.087], [-4.782, -2.764, -7.516], [-3.187, -0.002, -7.441], [-1.593, 2.759, -7.443], [-3.188, -0.001, -5.489], [0.001, -0.001, -5.53], [-1.594, 2.76, -5.491], [0.0, 1.833, -4.877], [-1.588, -0.918, -4.877], [-3.194, 1.843, -4.877], [0.0, 1.841, -2.917], [-1.594, -0.92, -2.917], [-3.188, 1.841, -2.917], [-3.188, 0.0, -2.277], [0.0, 0.0, -2.277], [-1.594, 2.761, -2.277], [-3.188, 0.0, -0.32], [0.0, 0.0, -0.32], [-1.594, 2.761, -0.32], [0.0, 1.841, 0.32], [-1.594, -0.92, 0.32], [-3.188, 1.841, 0.32], [0.0, 1.841, 2.277], [-1.594, -0.92, 2.277], [-3.188, 1.841, 2.277], [-3.188, 0.0, 2.917], [0.0, 0.0, 2.917], [-1.594, 2.761, 2.917], [-3.186, -0.046, 4.836], [-0.02, 0.038, 4.9], [-1.577, 2.803, 4.897], [-0.014, 1.868, 5.575], [-1.582, -0.893, 5.591], [-3.186, 1.868, 5.434], [-3.218, 0.754, 7.463], [-4.739, -0.664, 7.593], [-1.642, -0.682, 7.648], [-3.203, 2.093, 9.013], [-1.44, 2.989, 8.53], [-0.168, 0.281, 8.594], [-3.137, -0.415, 10.012], [-0.995, 3.169, 10.464], [-0.584, 0.959, 11.138], [-2.836, 2.454, 11.176], [-2.39, 0.69, 11.795], [-0.542, 3.721, 12.862], [-3.866, -1.941, 13.181], [-2.179, 0.91, 14.139], [-2.209, 3.68, 15.485], [-4.558, -0.485, 15.499], [-4.559, 2.322, 15.593], [-2.182, 0.921, 17.307], [-0.603, 3.66, 17.674], [-3.79, -1.857, 18.286], [-3.814, 0.89, 19.907], [-1.405, 2.283, 19.927], [-1.406, -0.5, 19.908], [-3.808, -1.874, 21.6], [-2.219, 0.878, 22.092], [-0.618, 3.651, 22.653]]}}], "notes_on_the_results": {"notes": ["in its cell the two crystals have mixed, so the interface isn't abrupt: the barrier there is that of the mixed layer found, and not of the contact's own crystal and face, and the interface energy includes the heat of that reaction, as far as this thin cell and short search let it go", "the search could add or remove atoms at the chemical potentials given, as if from a reservoir, and the interface energy includes what that gained; had the two crystals been their only source, with pure elements left over, the same cells would give 2.72 J/m², or less if those elements reacted in turn"]}, "run_times": ["structure search with the learned potential PET-MAD (74 atoms): 382 s on 16 vCPUs (AMD EPYC).", "r²SCAN relaxation in our DFT code (74 atoms): 219 s on 16 vCPUs (AMD EPYC).", "r²SCAN single point in our DFT code (74 atoms): 313 s on 16 vCPUs (AMD EPYC)."]}